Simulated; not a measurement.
{"formula": "RuBi4I2", "space_group": "I4/m", "property": "spin–orbit splittings at the band edges", "method": {"name": "r²SCAN with spin–orbit coupling", "program": "dft", "known_error": "In our tests on 11 semiconductors with no atom heavier than tellurium, r²SCAN's split-off energies were typically 5% under the measured ones (in Carrier and Wei, arXiv:cond-mat/0403409), while its gaps are usually too narrow, and its spin splittings have had only one test against measurement (Sakano et al., arXiv:1205.3005)."}, "notes": ["The bands, and so the gap, were made self-consistent with spin–orbit coupling, with no atom moved.", "The crystal has an inversion, which with time reversal keeps every level twofold, so no band's spins are split.", "Coordinates of k are in the reciprocal axes of the conventional cell."], "caution": "The crystal's structure or ground state is in some doubt; see the notes after the results.", "values": {"r²SCAN_gap_without_the_coupling_eV": 0.65, "r²SCAN_gap_with_the_coupling_eV": 0.6, "valence_top_at": "near k = (0.02, 0, 0.44)", "conduction_bottom_at": "Γ", "valence_spin_splitting_meV": 0, "valence_spin_splitting_coefficient_α_eV_Å": 0, "conduction_spin_splitting_meV": 0, "conduction_spin_splitting_coefficient_α_eV_Å": 0}, "structure": {"cell": {"a": 11.89, "c": 6.785}, "sites": [["Ru", "4e", 0, 0, 0.2098], ["Bi", "8h", 0.0923, 0.177, 0], ["Bi", "8h", 0.3334, 0.4349, 0], ["I", "8h", 0.1066, 0.6446, 0]], "relaxed_in": "r²SCAN+rVV10", "starting_structure": "a calculated one from the Materials Project"}, "ground_state": {"method": "r²SCAN+rVV10", "program": "dft", "energy_above_hull_meV_per_atom": 0, "magnetic_order": "none"}, "notes_on_the_results": {"notes": ["Without the coupling, neither edge is a threefold level that lies clear of the other bands, so no split-off energy is given.", "The remaining notes are on the crystal's structure and ground state.", "Spin–orbit coupling narrows the gap in r²SCAN+rVV10 little, if at all. In our tests on such compounds of Pb, Bi or Po, that gap was typically 20 to 30% narrower than HSE06's, which may itself be too wide."]}, "run_times": {"this_property": ["r²SCAN single point, 2 runs (14 atoms): 12 s (24 k-points) and 21 s (96 k-points) on 4 vCPUs (AMD EPYC).", "r²SCAN single point with band energies (14 atoms, 45 k-points, bands at 42 k-points): 12 s on 16 vCPUs (AMD EPYC).", "r²SCAN single point with band energies (14 atoms, 45 k-points, bands at 19 k-points): 20 s on 4 vCPUs (AMD EPYC).", "r²SCAN+SOC single point with band energies (14 atoms, 32 k-points, with a search for the band edges over many further k-points): 22 s on 16 vCPUs (AMD EPYC).", "Together these used 13 vCPU-minutes."]}}